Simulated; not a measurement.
{"formula": "Fe2Pd9Sb", "space_group": "P4/mmm", "property": "relaxed structure and formation energy", "method": {"name": "r²SCAN", "program": "dft", "known_error": "On magnetic metals in our tests, it missed measured formation enthalpies by 0.08 eV per atom and volumes by 2% on average. Its competing phases and elements may have used any of our builds. Put on one zero, their energies agreed within 0.13 meV per atom in nine of ten, but about one magnetic run in fifty ended in another state."}, "notes": ["A learned potential took the relaxation's first steps, and DFT finished it. No distortion of lower symmetry was looked for, except any that an order of spins or orbitals brings, so the crystal may be unstable against one.", "The values with spin–orbit coupling rest on a further run, with no atom moved and the spins started along c. All the others leave it out.", "The hull is built from a list of measured and predicted phases of these elements, in the same method. Most of those were relaxed by a learned potential and then loosely by DFT, which in a few left the potential's cell as it was.", "In our tests the cohesive energies of 22 transition metals missed by 0.4 eV per atom on average, and a compound carries its elements' errors in proportion.", "The states at the Fermi level are averaged over about 0.1 eV.", "A label such as Pd1 counts that element's sites, in the structure's order.", "Our list of phases has no other structure of this formula, so none was compared.", "r²SCAN puts the magnetic metals Cr, Fe and Co too low in energy beside many of their compounds, so one that has been made can seem unstable, most of all where that element is among its competing phases. In our tests, the formation energies of CoSb, Co₂P, Zr₂Co, HfCo₂, FeGe, FeSi and Cr₃Si lay about 0.1 to 0.2 eV per atom above measured ones, but those of Pt's alloys with Cr or Fe (CrPt₃, FePt, FePt₃ and Fe₃Pt) lay about as far below.", "r²SCAN can give a metal moments that are too large, or that the real one lacks, and can choose the wrong order."], "structure": {"cell": {"a": 3.924, "c": 11.705}, "sites": [["Fe", "2g", 0, 0, 0.34], ["Pd", "1c", 0.5, 0.5, 0], ["Pd", "2e", 0, 0.5, 0.5], ["Pd", "2h", 0.5, 0.5, 0.3378], ["Pd", "4i", 0, 0.5, 0.1765], ["Sb", "1a", 0, 0, 0]], "relaxed_in": "r²SCAN", "before_relaxation": {"source": "a calculated one from the Alexandria database", "space_group": "P4/mmm", "cell": {"a": 3.955, "c": 11.797}, "sites": [["Fe", "2g", 0, 0, 0.3395], ["Pd", "1c", 0.5, 0.5, 0], ["Pd", "2e", 0, 0.5, 0.5], ["Pd", "2h", 0.5, 0.5, 0.3379], ["Pd", "4i", 0, 0.5, 0.1764], ["Sb", "1a", 0, 0, 0]]}}, "values": {"formation_energy_eV_per_atom": -0.222, "energy_above_hull_meV_per_atom": 26, "cohesive_energy_eV_per_atom": 4.29, "band_gap_eV": 0.0, "states_at_fermi_level_per_eV_per_atom": 0.56, "unenhanced_sommerfeld_coefficient_mJ_per_K2_per_mol_of_atoms": 1.32, "density_g_per_cm3": 10.98, "volume_Å3_per_atom": 15.02, "magnetic_order": "antiferromagnetic", "kind_of_order_is_decided_in_this_method": true, "net_moment_μB_per_formula_unit": 0.0, "formation_energy_with_spin_orbit_eV_per_atom": -0.218, "band_gap_with_spin_orbit_eV": 0.0, "states_at_fermi_level_with_spin_orbit_per_eV_per_atom": 0.56, "dimensions_of_bonding": 3, "is_polar": false, "nearest_neighbours_Å": {"Fe–Pd": 2.71, "Pd–Pd": 2.72, "Pd–Sb": 2.77}, "neighbours": {"Fe": "12 Pd (4 at 2.71, 4 at 2.74 and 4 at 2.77 Å) [cuboctahedron]", "Pd1": "4 Sb at 2.77 Å and 8 Pd at 2.85 Å [cuboctahedron]", "Pd2": "4 Fe at 2.71 Å and 8 Pd (4 at 2.73 and 4 at 2.77 Å) [cuboctahedron]", "Pd3": "8 Pd (4 at 2.72 and 4 at 2.73 Å) and 4 Fe at 2.77 Å [cuboctahedron]", "Pd4": "8 Pd (2 at 2.72, 4 at 2.77 and 2 at 2.85 Å), 2 Fe at 2.74 Å and 2 Sb at 2.85 Å [cuboctahedron]", "Sb": "12 Pd (4 at 2.77 and 8 at 2.85 Å) [cuboctahedron]"}, "shortest_distances_of_other_pairs_Å": {"Fe–Fe": 3.75, "Sb–Sb": 3.92, "Fe–Sb": 3.98}, "lowest_mixture_of_other_formulas": [{"formula": "Fe2Pd7", "space_group": "Fmmm", "share_of_atoms": 0.536, "formation_energy_eV_per_atom": -0.157, "structure_is_by_analogy": true}, {"formula": "Pd20Sb7", "space_group": "R-3", "share_of_atoms": 0.321, "formation_energy_eV_per_atom": -0.439, "structure_is_from": "the Materials Project"}, {"formula": "FePd2", "space_group": "I4/mmm", "share_of_atoms": 0.143, "formation_energy_eV_per_atom": -0.161, "structure_is_from": "Alexandria"}], "energy_above_that_mixture_meV_per_atom": 26}, "notes_on_the_results": {"notes": ["The formation energy is relative to ferromagnetic bcc Fe, fcc Pd (ferromagnetic in r²SCAN, unlike the real metal; the moments lower that metal by about 10 meV per Pd atom) and rhombohedral Sb."]}, "run_times": {"relaxation_and_ground_state": ["The learned potential PET-OMat, first guess at the structure, which DFT may not use (12 atoms): 7 s on 4 vCPUs (AMD EPYC).", "r²SCAN single point, 8 runs (12 atoms): from 15 s (50 k-points, spin-polarised) to 35 s (243 k-points, spin-polarised, light settings) on 4 vCPUs (AMD EPYC), summing to 3.3 min.", "r²SCAN single point, 13 runs (spin-polarised): from 10 s (24 atoms, 100 k-points, light settings) to 43 s (24 atoms, 324 k-points) on 16 vCPUs (AMD EPYC), summing to 4.4 min.", "r²SCAN relaxation (12 atoms, 196 k-points, spin-polarised, 4 steps): 20 s on 16 vCPUs (AMD EPYC).", "r²SCAN single point with band energies (24 atoms, 324 k-points, bands at 77 k-points, spin-polarised): 72 s on 16 vCPUs (AMD EPYC).", "r²SCAN single point with density of states (24 atoms, 98 k-points, 784-point k-mesh for the density of states, spin-polarised): 38 s on 16 vCPUs (AMD EPYC).", "r²SCAN+SOC single point with density of states (24 atoms, 98 k-points, 784-point k-mesh for the density of states): 3.1 min on 16 vCPUs (AMD EPYC).", "Together these used 2.8 vCPU-hours."]}}